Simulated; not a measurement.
{"formula": "SrCaAg", "space_group": "I4mm", "property": "orbital make-up of the electronic states", "method": {"name": "r²SCAN, with Löwdin's projections of the states", "program": "our DFT code", "known_error": "In our tests on 61 crystals, our DFT code and VASP agreed within 0.05 eV on a centre and 1 point on a share nine times in ten, but another choice of orbitals often changes a share by 10 to 60% of itself, and typically moves a centre by 0.1 eV, or by 0.3 for an early metal's d and 0.7 for a metal's p."}, "notes": ["Our DFT code projects the states on free atoms' orbitals, made orthogonal by Löwdin's method, and our own script averages over energy, so counts and shares are approximate.", "A shell's centre is the mean energy of the middle 80% of its filled states, over all its element's atoms, and its marks are the means around their 10% and 90% points. Its count includes its share of the bonds, so a formally empty shell has one too.", "Energies are from the Fermi level, and states are counted down to −12 eV. A shell may have gaps between its marks, so its centre is a mean and needn't be a level. Weight in a distant band can pull a mark far out, and the centre too.", "Densities of states are of both spins, and are converged to about 5%, except beside narrow peaks and in dips. Those at the Fermi level are averaged over about 0.1 eV, so beside a steep edge they take in its tail.", "The rest of the states lies in shells that aren't named, such as most elements' outer s, or in no orbital, as between the atoms. Most metals' empty p shells aren't projected on, so their neighbours' counts and shares take in part of that weight.", "The empty d shells of Sr and Ca are projected on for the shares, and not for the counts.", "The d shells of Sr and Ca are wide enough to take in part of the neighbours' states, so their weight at the Fermi level can be too high."], "values": {"filled_shells": {"Ag 4d": {"electrons_per_atom": 9.9, "centre_eV": -4.92, "lower_mark_eV": -5.1, "upper_mark_eV": -4.7}}, "states_at_the_fermi_level_per_eV_per_atom": 0.67, "mean_states_per_eV_per_atom_in_ranges_from_the_fermi_level": {"−1.5 to 0 eV": 0.55, "−0.3 to 0 eV": 0.85, "0 to 0.3 eV": 0.63, "0 to 1.5 eV": 0.92}, "shares_at_the_fermi_level_percent": {"Sr 4d": 37, "Ca 3d": 27, "Ag 4d": 1, "the rest": 34}, "states_at_the_fermi_level_per_eV_per_atom_of_its_element": {"Sr 4d": 0.75, "Ca 3d": 0.55, "Ag 4d": 0.026}}, "structure": {"cell": {"a": 3.844, "c": 13.854}, "sites": [["Sr", "2a", 0, 0, 0], ["Ca", "2a", 0, 0, 0.2662], ["Ag", "2a", 0, 0, 0.6446]], "relaxed_in": "r²SCAN", "starting_structure": "a calculated one from the Alexandria database"}, "ground_state": {"method": "r²SCAN", "program": "our DFT code", "energy_above_hull_meV_per_atom": null, "magnetic_order": "ferrimagnetic"}, "notes_on_the_results": {"notes": ["Within 1.5 eV of the Fermi level the density of states, per eV and atom and averaged over about 0.1 eV, is highest (1.62) at +1.40 eV. Within 1.5 eV of the Fermi level it is lowest (0.37) at −0.80 eV.", "The remaining notes are on the crystal's structure and ground state.", "The spin density's absolute value adds up to 0.53 μB per formula unit, and the moments within atomic spheres, without their signs, to 0.06. Before it's relaxed, this state lies 2.7 meV per atom below the one without spin, and 2.5 on a finer k-mesh. DFT often gives a metal weak moments that the real one lacks, so this one's may not be real.", "The energy above the hull has no value, since the competing phases weren't searched for spins that no one atom holds, which could lower them too. Another structure of this formula, one built by analogy with a form of SrAgHg, in space group Pnma, lies 39 meV per atom below the crystal's state without spin."]}, "run_times": {"this_property": ["Our DFT code, r²SCAN single point with density of states, 2 runs (3 atoms, 10×10×10 k-mesh, 18×18×18 k-mesh for the density of states, spin-polarised): 4.7 to 5.5 min each on 4 vCPUs (Intel Xeon).", "Our DFT code, r²SCAN single point with density of states, 2 runs (3 atoms, 10×10×10 k-mesh, 18×18×18 k-mesh for the density of states, spin-polarised): 1.7 to 3.4 min each on 16 vCPUs (Intel Xeon).", "Together these used 2.0 vCPU-hours.", "Of these, the runs added for the analysis of the shells (methods run: r²SCAN) used 46 vCPU-minutes.", "Of these, the runs added for the analysis of the Fermi level (methods run: r²SCAN) used 77 vCPU-minutes.", "A calculation may also rest on runs that weren't added for it."]}}